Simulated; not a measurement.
{"formula": "UW3O11", "space_group": "Pmma", "property": "electric field gradients and quadrupole couplings", "method": {"name": "r²SCAN+U (U = 1 eV on uranium and 3 eV on W)", "program": "dft", "known_error": "In our tests on 74 crystals, none a known magnet or with a U, 83 quadrupole couplings lay typically 10% from the measured ones, but small ones can be far off, and in four salts with nearly degenerate d orbitals Fe's Mössbauer splittings were mostly 1.6 to 3 times too large."}, "notes": ["The gradients are for atoms at rest. Vzz is the tensor's principal value of largest size. A coupling is the size of eQVzz/h, for the isotope's tabulated quadrupole moment Q (Stone, IAEA, INDC(NDS)-0833, 2021). A site's number counts its element's sites in the structure's order.", "Spin–orbit coupling is left out, which can move the gradients at and beside U and W. In our tests it moved some heavy elements' by next to nothing, and Bi's in Bi₂Se₃ by over half.", "We haven't compared a gradient at W1 with measurement, so the known error doesn't cover it.", "The gradients are those of the magnetic state, whose order, uneven filling of the orbitals or slight distortion can give a site a gradient or an asymmetry that the structure's symmetry forbids. Where it makes a site's atoms differ, the largest is given. An NQR line leaves out the hyperfine field of that order, which would split it.", "The remaining notes are on the crystal's structure and ground state.", "The ground state's moments on uranium are the spins alone, without the orbital moments that spin–orbit coupling brings. The real moments on uranium, and their order, may be quite different, or they may vanish.", "r²SCAN+U can choose the wrong magnetic order, or give one to a crystal that really has none."], "caution": "Some of these results are doubtful; see the notes after them.", "structure": {"cell": {"a": 7.49, "b": 3.871, "c": 14.021}, "sites": [["U", "2e", 0.25, 0, 0.4834], ["W", "2a", 0, 0, 0], ["W", "4i", 0.0002, 0, 0.734], ["O", "2b", 0, 0.5, 0], ["O", "2e", 0.25, 0, 0.3053], ["O", "2e", 0.25, 0, 0.7456], ["O", "2e", 0.25, 0, 0.9802], ["O", "2f", 0.25, 0.5, 0.4632], ["O", "4i", 0.0352, 0, 0.5904], ["O", "4i", 0.0404, 0, 0.1381], ["O", "4j", 0.001, 0.5, 0.2709]], "relaxed_in": "r²SCAN+U (U = 1 eV on uranium and 3 eV on W)", "starting_structure": "a calculated one from the Materials Project"}, "values": {"sites": {"U": {"Vzz_1e21_V_per_m2": null}, "W1": {"Vzz_1e21_V_per_m2": -15.5, "asymmetry": 1.0}, "W2": {"Vzz_1e21_V_per_m2": null}, "O1": {"Vzz_1e21_V_per_m2": 3.72, "asymmetry": 0.94, "Vzz_axis": "along b (towards a neighbouring W)", "isotope": "17O", "quadrupole_coupling_size_MHz": 2.3, "highest_NQR_line_MHz": 0.615}, "O2": {"Vzz_1e21_V_per_m2": 3.9, "asymmetry": 0.96, "Vzz_axis": "along a", "isotope": "17O", "quadrupole_coupling_size_MHz": 2.41, "highest_NQR_line_MHz": 0.642}, "O3": {"Vzz_1e21_V_per_m2": 3.72, "asymmetry": 0.15, "Vzz_axis": "along a (towards a neighbouring W)", "isotope": "17O", "quadrupole_coupling_size_MHz": 2.3, "highest_NQR_line_MHz": 0.688}, "O4": {"Vzz_1e21_V_per_m2": -3.05, "asymmetry": 0.49, "Vzz_axis": "along b", "isotope": "17O", "quadrupole_coupling_size_MHz": 1.89, "highest_NQR_line_MHz": 0.542}, "O5": {"Vzz_1e21_V_per_m2": 2.34, "asymmetry": 0.4, "Vzz_axis": "along b (towards a neighbouring U)", "isotope": "17O", "quadrupole_coupling_size_MHz": 1.45, "highest_NQR_line_MHz": 0.423}, "O6": {"Vzz_1e21_V_per_m2": -2.79, "asymmetry": 0.53, "Vzz_axis": "along b", "isotope": "17O", "quadrupole_coupling_size_MHz": 1.73, "highest_NQR_line_MHz": 0.495}, "O7": {"Vzz_1e21_V_per_m2": 3.2, "asymmetry": 0.49, "Vzz_axis": "towards a neighbouring W", "isotope": "17O", "quadrupole_coupling_size_MHz": 1.98, "highest_NQR_line_MHz": 0.57}, "O8": {"Vzz_1e21_V_per_m2": 4.38, "asymmetry": 0.29, "Vzz_axis": "along b (towards a neighbouring W)", "isotope": "17O", "quadrupole_coupling_size_MHz": 2.71, "highest_NQR_line_MHz": 0.799}}}, "ground_state": {"method": "r²SCAN+U", "program": "dft", "energy_above_hull_meV_per_atom": 36, "magnetic_order": "ferromagnetic", "kind_of_order_is_decided_in_this_method": false}, "notes_on_the_results": {"notes": ["In 10²¹ V/m², Vzz comes out as +27.7 (asymmetry 0.04) at U. That isn't given as a value, since the f shell may be partly filled, and this calculation can't be relied on for which of its orbitals are filled.", "In 10²¹ V/m², Vzz comes out as +3.75 (asymmetry 0.46) at W2. That isn't given as a value, since it changes much with the k-points.", "At O1, a coarser mesh of k-points changes the gradient by 9%.", "By Löwdin's projections, O1's p orbital along the axis of Vzz holds 1.59 electrons, and the two across it 1.66 each on average; O2's p orbital along the axis of Vzz holds 1.59 electrons, and the two across it 1.68 each on average; O8's p orbital along the axis of Vzz holds 1.58 electrons, and the two across it 1.67 each on average. These counts move charge from anions to cations, so they compare only between sites with like neighbours, and to about 0.03 electron. In our tests an imbalance of under 0.2 electron followed the gradient poorly.", "At W1, a coarser mesh of k-points may change the gradient by up to a quarter, or by 0.04 × 10²¹ V/m² where it is small.", "Where the asymmetry is near 1, Vzz's sign and axis say little.", "The remaining notes are on the crystal's structure and ground state.", "The magnetic order is undecided, since the lowest states are too close to rank with confidence.", "The electrons with a U may settle in several states, and this is the lowest that a search found in this cell.", "The ground state's Fermi level lies about 0.9 eV above a gap of about 0.6 eV, with 2 electrons between them for every 30 atoms.", "The crystal comes out as a metal with its U, which suits insulators: a U favours moments, and an order of charges or orbitals that would open a gap can be missed."]}, "run_times": {"this_property": ["r²SCAN+U single point with electric field gradients, 2 runs (30 atoms, spin-polarised): 85 s (128 k-points) and 2.6 min (252 k-points) on 16 vCPUs (AMD EPYC).", "r²SCAN+U single point (30 atoms, 256 k-points, spin-polarised): 7.3 min on 32 vCPUs (AMD EPYC).", "Together these used 5.0 vCPU-hours."]}}